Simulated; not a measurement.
{"step": "Al(CH3)2Cl2* → Al(CH3)Cl2* + CH3*", "face": "η₂-CuAl(001)", "about": "Part of a network of reactions for the thermal atomic layer deposition of CuAl on itself. The slab was cut from the crystal at rev-vdW-DF2's lattice (a = 12.064, b = 4.085, c = 6.914 Å), and is 11.3 Å thick, with its lowest 70% of atoms held and Al and Cu outermost. That cell is monoclinic, with β = 124.9°. In rev-vdW-DF2 it had the lowest surface energy of 43 endings of 6 low-index faces that aren't polar, each in its smallest cell, at chemical potentials midway between those of the film's equilibria with its two neighbouring solids. In rev-vdW-DF2's tests of this slab with Cl, CO and an adatom, a finer k-mesh than the energies' moved an energy of adsorption by up to 0.02 eV (1.6%), a wider cell (where the site was the same) by 0.01 eV (1.1%), and more held layers by 0.05 eV (3.6%), where the percentages are of those energies' mean size. The film is taken to be this form of the crystal, though it may grow in another, or be amorphous.", "method": "Plane-wave PAW DFT in our DFT code. rev-vdW-DF2 made the structures and vibrations, from starts that learned potentials proposed, and r²SCAN+rVV10, optB88-vdW and RPBE are single points on those structures. optB88-vdW is close kin to rev-vdW-DF2, so their agreement shows little, and RPBE has no dispersion, so it binds large fragments too weakly. A star marks what is adsorbed. Each fragment is alone in its cell on a clean face, where a film that grows is crowded and rough. Energies are electronic, with no zero-point energy unless they say so. The slab is Al60Cu55, with its lowest 80 atoms held, in a cell of 1.23 nm² by 30 Å, with a dipole correction. Its k-mesh is 2×2 shifted for structures and 3×3 shifted for energies, which are extrapolated from a Gaussian smearing of 0.2 eV. Each energy had a search for lower electronic states. rev-vdW-DF2's also tested for a magnet, and the other methods have spin only where it found one. Wavenumbers are with the slab held still, so by the reduced mass the stretch of a bond to one of its atoms is too low, by up to about half where that atom is much the lighter. Reactants and products are each at their lowest found, and apart, from runs that aren't among those timed here. Atoms count as bonded within 1.22 times the sum of their covalent radii plus 0.1 Å, and hollows of different stacking aren't told apart.", "search": "The learned potential PET-MAD began 18 scans and 40 guesses with the bonds half made, and refined the lowest, which it also tried at 24 other places. Another learned potential climbed from 32 copies of the lowest tops. DFT tried 2 of the lowest paths, and a lower one may exist. Moves between sites and conformers are taken to be faster than the step. One calculator jumped between all these structures, which is the likely cause of any warning on its trajectory's energy.", "known_errors": ["Against 15 barriers of small molecules on Ru, Rh, Ir and NiAl, derived from measurements (three are those of functionals that match molecular beams, one of them RPBE), the mean absolute error was 0.41 eV (46% of the mean size) in rev-vdW-DF2, 0.50 (55%) in r²SCAN+rVV10, 0.35 (39%) in optB88-vdW and 0.16 (18%) in RPBE. On average rev-vdW-DF2 put the 7 from the gas 0.56 eV (77%) too low, the 5 splittings on the surface 0.29 eV (31%) too low and the 3 recombinations 0.28 eV (22%) too high. In rev-vdW-DF2, 29 differences between them of over 0.2 eV (0.87 on average) were 58% off, and 86% had the right sign. So rev-vdW-DF2 missed our pass mark (0.2 eV and 25%, with differences under 50% off and 85% right in sign). RPBE met it. Trends between faces are barely tested. No measured case had a halogen, a precursor or a large ligand, or was on Mo or a silicide.", "In all 26 whole reactions that were checked against tabulated enthalpies (of metal halides, carbonyls and RuO₄), all four methods put the way from the gaseous precursor to the film too far uphill, by a mean 1.6 to 1.9 eV a molecule (47% to 57% of the mean size). Their spread doesn't show this error, and how it's shared among the steps is unknown.", "A random 162 steps were searched again on PET-MAD alone, about three times as hard and from another seed. In rev-vdW-DF2 its top was over 0.1 eV lower (about 14% of a typical barrier) in 24, and that much higher in 11. Only 10 of the lower ones were converged saddles that lead to the products, and those were at most 0.5 eV lower.", "As a test of the program alone, VASP made r²SCAN+rVV10 single points on the same structures for 1099 steps of smaller fragments without spin. Its barriers differed from our DFT code's by a mean 0.004 eV (0.6% of their mean size), and by at most 0.03."], "outcome": "The top is a saddle that was converged on DFT's forces, with a negative curvature along its mode. DFT relaxations from its two sides gave the structures before and after it. Those could stop at 0.05 eV/Å, so either may be a shelf and no true minimum.", "top_above_the_reactants_eV": {"rev-vdW-DF2": 0.39, "r²SCAN+rVV10": 0.34, "optB88-vdW": 0.46, "RPBE": 0.65, "range": "0.31 eV, 67% of their mean size (0.12 eV without RPBE)"}, "reaction_energy_eV": {"rev-vdW-DF2": -0.54, "r²SCAN+rVV10": -0.58, "optB88-vdW": -0.5, "RPBE": -0.5, "range": "0.08 eV, 15% of their mean size (0.08 eV without RPBE)", "signs": "agree"}, "rates": {"about": "By transition-state theory, at kT/h over the highest in free energy of the top and the two sides, with no tunnelling, diffusion or count of equivalent paths. Where two fragments meet, a constant is per site, and is to be multiplied by both coverages. The adsorbate's atoms vibrate harmonically on a rigid slab, with imaginary modes and those under 50 cm⁻¹ raised to that, which understates the entropy of what is loosely bound.", "°C": [200, 300, 400], "forward": {"rev-vdW-DF2_zero_point_change_to_the_top_eV": -0.01, "rev-vdW-DF2_prefactor_over_the_top_at_300_°C_per_s": "1.8e+11", "log10_rate_constant_per_s": {"rev-vdW-DF2": [7.2, 7.9, 8.4], "r²SCAN+rVV10": [7.7, 8.3, 8.7], "optB88-vdW": [6.4, 7.2, 7.8], "RPBE": [4.4, 5.6, 6.4], "range": [3.3, 2.7, 2.3], "range_without_RPBE": [1.3, 1.1, 0.9]}}, "backward": {"rev-vdW-DF2_zero_point_change_to_the_top_eV": 0.0, "rev-vdW-DF2_prefactor_over_the_top_at_300_°C_per_s": "4.2e+11", "log10_rate_constant_per_s": {"rev-vdW-DF2": [1.7, 3.4, 4.6], "r²SCAN+rVV10": [1.8, 3.5, 4.7], "optB88-vdW": [1.4, 3.1, 4.4], "RPBE": [-0.7, 1.4, 2.9], "range": [2.5, 2.1, 1.8], "range_without_RPBE": [0.4, 0.4, 0.3]}}}, "in_rev-vdW-DF2": {"apart": {"Al(CH3)2Cl2*": "Cl to 1 Al (×2)", "Al(CH3)Cl2*": "Al to 2 Al and 1 Cu; Cl to 1 Al (×2)", "CH3*": "C to 1 Al"}, "along_the_path": {"before": {"eV_against_the_top_on_the_structures_mesh": -0.05, "parting_Al1–C6_Å": 2.16, "bonded": "Al to 3 Al and 1 Cu; C to 1 Al; Cl to 1 Al (×2)"}, "top": {"eV_against_the_top_on_the_structures_mesh": 0.0, "parting_Al1–C6_Å": 2.53, "bonded": "Al to 2 Al and 1 Cu; C to 1 Al; Cl to 1 Al (×2)"}, "after": {"eV_against_the_top_on_the_structures_mesh": -0.55, "parting_Al1–C6_Å": 4.26, "bonded": "Al to 2 Al and 1 Cu; C to 1 Al; Cl to 1 Al (×2)"}}, "at_the_top": {"bonds_to_the_slab_Å": {"Al1–Cu(s)": [2.54], "Al1–Al(s)": [2.95, 2.95], "C6–Al(s)": [2.07], "Cl10–Al(s)": [2.28], "Cl11–Al(s)": [2.28]}, "own_bonds_Å": {"Al1–C2": 1.97, "Al1–C6": 2.53, "Al1–Cl10": 2.51, "Al1–Cl11": 2.51}, "bader_charge_e": -1.29, "bader_charges_e": {"Al1": 1.9, "C2": -0.68, "C6": -0.76, "Cl10": -0.87, "Cl11": -0.87}, "work_function_eV": {"clean": 4.09, "with_it": 4.31}, "d_band_centre_of_the_bonded_atoms_when_clean_eV": -3.45, "largest_move_of_a_slab_atom_Å": 0.57, "wavenumbers_cm-1": "105i 61 78 80 98 103 151 155 190 195 198 219 255 261 302 401 602 617 633 652 697 1172 1238 1351 1396 1398 1411 2864 2923 2929 2992 3006 3026", "structure_Å": "Al1 0.00 0.00 2.15; C2 -0.45 -0.75 3.91; H3 0.02 -1.74 4.03; H4 -0.10 -0.11 4.74; H5 -1.54 -0.86 4.01; C6 1.28 2.17 2.35; H7 0.80 3.14 2.58; H8 2.36 2.22 2.59; H9 0.90 1.52 3.17; Cl10 2.39 -0.77 2.27; Cl11 -1.83 1.72 2.27; Cu(s) -0.75 -1.27 0.08; Al(s) 1.78 -1.17 0.11; Al(s) -1.89 0.99 0.11; Al(s) 1.42 2.41 0.30"}}, "run_times": ["a search for a fragment's poses with the learned potential PET-MAD (126 atoms): 1,013 s on 16 vCPUs (AMD EPYC).", "a search for a step's saddles with the learned potential PET-MAD (126 atoms): 2,823 s on 16 vCPUs (AMD EPYC).", "rev-vdW-DF2 search for a saddle and its ends in our DFT code, with the learned potential PET-MAD choosing the steps (126 atoms): 796 s on 16 vCPUs (AMD EPYC).", "rev-vdW-DF2 relaxation of a slab in our DFT code (115 atoms): 109 s on 16 vCPUs (Intel Xeon).", "rev-vdW-DF2 single point on a slab in our DFT code, with a search for lower electronic states, 3 runs (115 to 126 atoms): 36 to 521 s each on 16 vCPUs (AMD EPYC).", "r²SCAN+rVV10 single point on a slab in our DFT code, with a search for lower electronic states, 2 runs (115 to 126 atoms): 228 to 474 s each on 16 vCPUs (AMD EPYC, Intel Xeon).", "optB88-vdW single point on a slab in our DFT code, with a search for lower electronic states, 2 runs (115 to 126 atoms): 135 to 172 s each on 16 vCPUs (AMD EPYC, Intel Xeon).", "RPBE single point on a slab in our DFT code, with a search for lower electronic states, 2 runs (115 to 126 atoms): 57 to 85 s each on 16 vCPUs (AMD EPYC).", "searches for saddles and their ends with a learned potential, and not DFT (126 atoms): 17 s on one shared H100.", "rev-vdW-DF2 force constants of an adsorbate by finite differences in our DFT code, 2 runs (126 atoms): 814 to 941 s each on 16 vCPUs (AMD EPYC)."]}